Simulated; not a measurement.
{"formula": "Ba3Pd2Sn4", "space_group": "C2/m", "property": "optical response and colour of a metal", "method": {"name": "r²SCAN", "program": "dft", "known_error": "In our tests on 21 metals, its reflectance near 633 nm missed the measured one by 4 percentage points in the median, but by 19 to 28 in copper, TiN and AuAl₂, and in an earlier test by 38 in VN."}, "notes": ["The spectrum is that of independent particles, without local fields or spin–orbit coupling. The free electrons' damping isn't calculated, but taken as 0.1 eV. The transitions between bands are smeared by 0.1 eV, and their lifetimes, which would smooth peaks and dips, are left out.", "A reflectance is a flat surface's at normal incidence, and the colour is that of its mirror reflection in daylight. They and ε are means over polarisations. The film is free-standing and has that mean ε, and the sunlight is AM1.5G. The sphere is far smaller than the wavelength, and a value for a range is a mean over photon energy.", "The lowest plasmon is taken as the first energy at which ε₁ rises through zero with an ε₂ under 2, or under 5 if that zero is sharp. The strongest peak of energy loss can lie far higher. Over 8 eV ε₁ often grazes zero, so the plasmon can be many eV wide, and another zero could have counted. Its energy hasn't been tested against measurement."], "values": {"unscreened_plasma_energy_of_free_electrons_eV": 2.93, "least_unscreened_plasma_energy_over_polarisations_eV": 0.99, "polarisation_of_plasmon_and_onset": "in the direction in which the crystal conducts best", "lowest_plasmon_eV": 10.49, "interband_onset_eV": null, "reflectance_percent": {"450 nm": 37, "550 nm": 40, "633 nm": 47, "650 nm": 47}, "permittivity_at_633_nm": {"ε1": 0.68, "ε2": 8.9}, "interband_ε2": {"0.5 eV": 37, "0.75 eV": 19, "1 eV": 13, "1.25 eV": 15, "1.5 eV": 15, "2 eV": 8.7, "3 eV": 9.0, "5 eV": 5.6}, "colour_CIELAB": {"L*": 70, "a*": 5, "b*": 5, "C*": 7}, "sunlight_absorbed_by_an_opaque_piece_percent": 53, "daylight_through_a_10_nm_film_percent": 44, "width_of_hyperbolic_range_eV": 0.14, "absorption_of_a_small_sphere_in_water_um2_per_um3": {"400 to 700 nm": 20, "700 to 1350 nm": 7.1}, "mean_interband_ε2_from_800_to_2500_nm": 18}, "structure": {"cell": {"a": 13.191, "b": 4.602, "c": 9.703, "beta": 97.75}, "sites": [["Ba", "2a", 0, 0, 0], ["Ba", "4i", 0.3296, 0, 0.3432], ["Pd", "4i", 0.3933, 0, 0.7224], ["Sn", "4i", 0.0507, 0, 0.377], ["Sn", "4i", 0.2761, 0, 0.9243]], "relaxed_in": "r²SCAN", "starting_structure": "a calculated one from the Alexandria database"}, "ground_state": {"method": "r²SCAN", "program": "dft", "energy_above_hull_meV_per_atom": 50, "magnetic_order": "none"}, "notes_on_the_results": {"notes": ["The free electrons' plasma energy is 2.93 eV (3.8 along b, 3.2 at 28° from c and 1.0 at 36° from a). The plasmon is given for light polarised in the direction in which the crystal conducts best. With the transitions between bands, the lowest plasmon lies at 10.49 eV, where that polarisation's ε₁ rises through zero and ε₂, with the free electrons' part, is 0.78.", "For light polarised in the direction in which the crystal conducts best, the ε₂ of the transitions between bands is already over 1 at 0.3 eV, the lowest energy that is looked at, so no onset is given. A clear window, in which it stays under 1 just above the plasmon, is looked for only where the plasmon lies under 5 eV.", "At 633 nm, by axis, ε is −6.3 + 9.5i at 29° from c, −2.2 + 12i along b and 11 + 5.4i at 36° from a. Depending on the polarisation, the reflectance runs from 31 to 59%, a contrast of 28 points.", "The absorption of a small sphere of it in water has no strong, clear peak between 0.5 and 5 eV, but rises to 74 μm² per μm³ by 5 eV. The sphere's plasmon needs ε₁ near −3.5 and a small ε₂.", "From 0.60 eV to 0.74 eV the crystal is hyperbolic: ε₁ is negative for one polarisation and positive for another, and in both larger in size than ε₂. The loss matters least at 0.69 eV, where ε is −29 + 24i along b and 9.4 + 7.9i at 40° from a. Its lower end is set by the positive ε₁, and just beyond it ε is 8.4 + 8.5i at 40° from a. Its upper end is set by the negative ε₁, and just beyond it ε is −22 + 22i along b."]}, "run_times": {"this_property": ["r²SCAN single point with independent-particle optics (9 atoms, 240 k-points, 166 bands, k·p interpolation between the k-points): 39 s on 16 vCPUs (AMD EPYC)."]}}